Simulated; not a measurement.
{"formula": "Ba2Au15Sn2", "space_group": "R-3m", "property": "Bader charges", "method": {"name": "r²SCAN, with Bader's analysis of the density", "program": "our DFT code", "known_error": "In our tests on over 100 crystals, our DFT code's and VASP's mean charges of an element differed by 0.01 e in the median, and by about 0.3 e at most, in perchlorates, where our DFT code's match a calculation with all the electrons."}, "notes": ["A Bader charge is not an oxidation state: in a salt it's usually smaller, and in an alloy it also counts how the atoms share the space.", "Our own script averages the atoms' charges, and gives any maximum of the density on a bond between two like atoms of a non-metal or metalloid to those atoms.", "Electrons between the atoms, as in an electride, count as an atom's unless the density has a maximum there.", "The values leave out spin–orbit coupling."], "structure": {"cell": {"a": 9.968, "c": 13.97}, "sites": [["Ba", "6c", 0, 0, 0.3485], ["Au", "9d", 0.5, 0, 0.5], ["Au", "18f", 0.3207, 0, 0], ["Au", "18h", 0.1656, 0.8344, 0.4938], ["Sn", "6c", 0, 0, 0.0997]], "relaxed_in": "r²SCAN", "starting_structure": "a calculated one from the Alexandria database"}, "values": {"mean_charges_e": {"Ba": 1.4, "Au": -0.24, "Sn": 0.44}, "mean_basin_volumes_Å3": {"Ba": 24.2, "Au": 20.6, "Sn": 21.7}}, "ground_state": {"method": "r²SCAN", "program": "our DFT code", "energy_above_hull_meV_per_atom": 30, "magnetic_order": "none"}, "run_times": {"this_property": ["Our DFT code, r²SCAN single point with Bader charges (19 atoms, 256 k-points): 28 s on 16 vCPUs (Intel Xeon)."]}}